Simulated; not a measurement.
{"formula": "V3Mo5", "space_group": "P4/mmm", "property": "relaxed structure and formation energy", "method": {"name": "r²SCAN", "program": "dft", "known_error": "On alloys and other crystals with few anions or none in our tests, it missed measured formation enthalpies by 0.05 eV per atom and volumes by 1.5% on average. Its competing phases and elements may have used any of our builds. Put on one zero, their energies agreed within 0.13 meV per atom in nine of ten, but about one magnetic run in fifty ended in another state."}, "notes": ["A learned potential took the relaxation's first steps, and DFT finished it. No distortion of lower symmetry was looked for, except any that an order of spins or orbitals brings, so the crystal may be unstable against one.", "The hull is built from a list of measured and predicted phases of these elements, in the same method. Most of those were relaxed by a learned potential and then loosely by DFT, which in a few left the potential's cell as it was.", "In our tests the cohesive energies of 22 transition metals missed by 0.4 eV per atom on average, and a compound carries its elements' errors in proportion.", "The states at the Fermi level are averaged over about 0.1 eV.", "A label such as V1 counts that element's sites, in the structure's order.", "The formation energy is relative to bcc V and bcc Mo."], "values": {"formation_energy_eV_per_atom": -0.132, "energy_above_hull_meV_per_atom": 3, "cohesive_energy_eV_per_atom": 5.4, "band_gap_eV": 0.0, "states_at_fermi_level_per_eV_per_atom": 0.53, "unenhanced_sommerfeld_coefficient_mJ_per_K2_per_mol_of_atoms": 1.26, "density_g_per_cm3": 8.97, "volume_Å3_per_atom": 14.64, "magnetic_order": "none", "dimensions_of_bonding": 3, "is_polar": false, "nearest_neighbours_Å": {"V–Mo": 2.65}, "neighbours": {"V1": "10 Mo (8 at 2.67 and 2 at 3.10 Å) and 4 V at 3.08 Å", "V2": "9 Mo (4 at 2.65, 4 at 2.67 and 1 at 3.11 Å) and 5 V (1 at 3.03 and 4 at 3.08 Å)", "Mo1": "8 V at 2.65 Å and 6 Mo (2 at 3.06 and 4 at 3.08 Å)", "Mo2": "5 V (4 at 2.67 and 1 at 3.10 Å) and 9 Mo (4 at 2.68, 1 at 3.06 and 4 at 3.08 Å)", "Mo3": "5 V (4 at 2.67 and 1 at 3.11 Å) and 9 Mo (4 at 2.68, 1 at 3.07 and 4 at 3.08 Å)"}, "lowest_mixture_of_other_formulas": [{"formula": "V2Mo3", "space_group": "R-3m", "share_of_atoms": 0.625, "formation_energy_eV_per_atom": -0.137, "structure_is_from": "Alexandria"}, {"formula": "VMo2", "space_group": "I4/mmm", "share_of_atoms": 0.375, "formation_energy_eV_per_atom": -0.131, "structure_is_from": "Alexandria"}], "energy_above_that_mixture_meV_per_atom": 3}, "structure": {"cell": {"a": 3.083, "c": 12.321}, "sites": [["V", "1a", 0, 0, 0], ["V", "2h", 0.5, 0.5, 0.3771], ["Mo", "1b", 0, 0, 0.5], ["Mo", "2g", 0, 0, 0.2515], ["Mo", "2h", 0.5, 0.5, 0.1247]], "relaxed_in": "r²SCAN", "before_relaxation": {"source": "a calculated one from the Alexandria database", "space_group": "P4/mmm", "cell": {"a": 3.101, "c": 12.373}, "sites": [["V", "1a", 0, 0, 0], ["V", "2h", 0.5, 0.5, 0.3774], ["Mo", "1b", 0, 0, 0.5], ["Mo", "2g", 0, 0, 0.2516], ["Mo", "2h", 0.5, 0.5, 0.1247]]}}, "notes_on_the_results": {"notes": ["Another structure of this formula, one from Alexandria in space group Im-3m, lies 12 meV per atom above the crystal.", "No lower state came from starting with parallel or opposed spins."]}, "run_times": {"relaxation_and_ground_state": ["The learned potential PET-OMat, first guess at the structure, which DFT may not use (8 atoms): 9 s on 4 vCPUs (Intel Xeon).", "r²SCAN single point, 9 runs: from 8 s (8 atoms, 256 k-points, light settings) to 57 s (16 atoms, 128 k-points, spin-polarised, light settings) on 4 vCPUs (Intel Xeon), summing to 3.3 min.", "r²SCAN single point, 2 runs (16 atoms, 128 k-points, spin-polarised, light settings): 7 to 32 s each on 16 vCPUs.", "r²SCAN relaxation (8 atoms, 324 k-points, 6 steps): 23 s on 4 vCPUs (Intel Xeon).", "r²SCAN relaxation (8 atoms, 768 k-points, 5 steps): 16 s on 16 vCPUs (Intel Xeon).", "r²SCAN single point with band energies (8 atoms, 392 k-points, bands at 198 k-points): 35 s on 4 vCPUs (Intel Xeon).", "Together these used 32 vCPU-minutes."]}}